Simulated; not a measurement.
{"formula": "Zr2Co2Ge", "space_group": "C2/c", "property": "relaxed structure and formation energy", "method": {"name": "r²SCAN", "program": "dft", "known_error": "On magnetic metals in our tests, it missed measured formation enthalpies by 0.08 eV per atom and volumes by 2% on average. Its competing phases and elements may have used any of our builds. Put on one zero, their energies agreed within 0.13 meV per atom in nine of ten, but about one magnetic run in fifty ended in another state."}, "notes": ["A learned potential took the relaxation's first steps, and DFT finished it. No distortion of lower symmetry was looked for, except any that an order of spins or orbitals brings, so the crystal may be unstable against one.", "The hull is built from a list of measured and predicted phases of these elements, in the same method. Most of those were relaxed by a learned potential and then loosely by DFT, which in a few left the potential's cell as it was.", "In our tests the cohesive energies of 22 transition metals missed by 0.4 eV per atom on average, and a compound carries its elements' errors in proportion.", "The states at the Fermi level are averaged over about 0.1 eV.", "The formation energy is relative to ω-Zr (lower in r²SCAN than its usual form), ferromagnetic fcc Co (lower in r²SCAN than its usual form) and diamond Ge.", "Our list of phases has no other structure of this formula, so none was compared.", "r²SCAN puts the magnetic metals Cr, Fe and Co too low in energy beside many of their compounds, so one that has been made can seem unstable, most of all where that element is among its competing phases. In our tests, the formation energies of CoSb, Co₂P, Zr₂Co, HfCo₂, FeGe, FeSi and Cr₃Si lay about 0.1 to 0.2 eV per atom above measured ones, but those of Pt's alloys with Cr or Fe (CrPt₃, FePt, FePt₃ and Fe₃Pt) lay about as far below."], "caution": "Some of these results are doubtful; see the notes after them.", "values": {"formation_energy_eV_per_atom": -0.432, "energy_above_hull_meV_per_atom": 111, "cohesive_energy_eV_per_atom": 5.37, "band_gap_eV": 0.0, "states_at_fermi_level_per_eV_per_atom": 0.78, "unenhanced_sommerfeld_coefficient_mJ_per_K2_per_mol_of_atoms": 1.83, "density_g_per_cm3": 7.85, "volume_Å3_per_atom": 15.78, "magnetic_order": "antiferromagnetic", "kind_of_order_is_decided_in_this_method": true, "net_moment_μB_per_formula_unit": 0.0, "dimensions_of_bonding": 3, "is_polar": false, "nearest_neighbours_Å": {"Co–Co": 2.22, "Co–Ge": 2.42, "Zr–Co": 2.69}, "neighbours": {"Zr": "6 Co at 2.69 to 2.81 Å, 4 Ge at 2.97 to 3.06 Å and 5 Zr (1 at 3.27, 3 at 3.28 and 1 at 3.30 Å)", "Co": "1 Co at 2.22 Å, 2 Ge at 2.42 and 2.47 Å and 6 Zr at 2.69 to 2.81 Å", "Ge": "4 Co (2 at 2.42 and 2 at 2.47 Å) and 8 Zr at 2.97 to 3.06 Å"}, "shortest_distances_of_other_pairs_Å": {"Ge–Ge": 3.96}, "lowest_mixture_of_other_formulas": [{"formula": "Zr6Co23", "space_group": "Fm-3m", "share_of_atoms": 0.497, "formation_energy_eV_per_atom": -0.195, "structure_is_from": "the Materials Project"}, {"formula": "Zr3Ge2", "space_group": "P4/mbm", "share_of_atoms": 0.486, "formation_energy_eV_per_atom": -0.894, "structure_is_by_analogy": true}, {"formula": "ZrCoGe", "space_group": "Pnma", "share_of_atoms": 0.017, "formation_energy_eV_per_atom": -0.682, "structure_is_from": "the Materials Project"}], "energy_above_that_mixture_meV_per_atom": 111}, "structure": {"cell": {"a": 8.863, "b": 5.049, "c": 7.26, "beta": 103.75}, "sites": [["Zr", "8f", 0.1452, 0.1482, 0.1466], ["Co", "8f", 0.1419, 0.3594, 0.5034], ["Ge", "4e", 0, 0.6567, 0.25]], "relaxed_in": "r²SCAN", "before_relaxation": {"source": "a calculated one from the Alexandria database", "space_group": "C2/c", "cell": {"a": 9.006, "b": 5.075, "c": 7.186, "beta": 104.31}, "sites": [["Zr", "8f", 0.1492, 0.1449, 0.1491], ["Co", "8f", 0.1377, 0.363, 0.5035], ["Ge", "4e", 0, 0.6592, 0.25]]}}, "notes_on_the_results": {"notes": ["DFT often gives a metal weak moments that the real one lacks, so this one's may not be real."]}, "run_times": {"relaxation_and_ground_state": ["The learned potential PET-OMat, first guess at the structure, which DFT may not use (10 atoms): 13 s on 4 vCPUs (AMD EPYC).", "r²SCAN single point, 3 runs (10 atoms): from 13 s (300 k-points, light settings) to 22 s (72 k-points, spin-polarised) on 4 vCPUs (AMD EPYC), summing to 52 s.", "r²SCAN single point, 12 runs: from 11 s to 79 s (both of those: 10 atoms, 300 k-points, spin-polarised, light settings) on 16 vCPUs (AMD EPYC), summing to 6.4 min.", "r²SCAN relaxation, 3 runs: from 16 s (10 atoms, 240 k-points, 6 steps) to 71 s (20 atoms, 120 k-points, spin-polarised, 10 steps) on 16 vCPUs (AMD EPYC), summing to 1.8 min.", "r²SCAN single point with band energies (20 atoms, 288 k-points, bands at 213 k-points, spin-polarised): 95 s on 16 vCPUs (AMD EPYC).", "Together these used 2.7 vCPU-hours."]}}